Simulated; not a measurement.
{"step": "BOH* → OH* + B*", "face": "Ru(0001)", "about": "Part of a network of reactions for the thermal atomic layer deposition of Ru on itself. The slab was cut from the crystal at rev-vdW-DF2's lattice (a = 2.711, c = 4.276 Å), and is 6.4 Å thick, with its lowest 50% of atoms held. In rev-vdW-DF2's tests of this slab with Cl, CO and an adatom, a finer k-mesh than the energies' moved an energy of adsorption by up to 0.01 eV (0.5%), a wider cell (where the site was the same) by 0.01 eV (0.6%), and more held layers by 0.07 eV (3.3%), where the percentages are of those energies' mean size.", "method": "Plane-wave PAW DFT in our DFT code. rev-vdW-DF2 made the structures and vibrations, from starts that learned potentials proposed, and r²SCAN+rVV10, optB88-vdW and RPBE are single points on those structures. optB88-vdW is close kin to rev-vdW-DF2, so their agreement shows little, and RPBE has no dispersion, so it binds large fragments too weakly. A star marks what is adsorbed. Each fragment is alone in its cell on a clean face, where a film that grows is crowded and rough. Energies are electronic, with no zero-point energy unless they say so. The slab is Ru64, with its lowest 32 atoms held, in a cell of 1.02 nm² by 22.5 Å, with a dipole correction. Its k-mesh is 2×2 shifted for structures and 3×3 shifted for energies, which are extrapolated from a Gaussian smearing of 0.2 eV. Each energy had a search for lower electronic states. rev-vdW-DF2's also tested for a magnet, and the other methods have spin only where it found one. Wavenumbers are with the slab held still, so by the reduced mass the stretch of a bond to one of its atoms is too low, by up to about half where that atom is much the lighter. Reactants and products are each at their lowest found, and apart, from runs that aren't among those timed here. Atoms count as bonded within 1.22 times the sum of their covalent radii plus 0.1 Å, and hollows of different stacking aren't told apart.", "search": "The learned potential PET-MAD began 18 scans and 40 guesses with the bonds half made, and refined the lowest, which it also tried at 24 other places. Another learned potential climbed from 32 copies of the lowest tops. DFT tried 3 of the lowest paths, and a lower one may exist. Moves between sites and conformers are taken to be faster than the step. One calculator jumped between all these structures, which is the likely cause of any warning on its trajectory's energy.", "known_errors": ["Against 15 barriers of small molecules on Ru, Rh, Ir and NiAl, derived from measurements (three are those of functionals that match molecular beams, one of them RPBE), the mean absolute error was 0.41 eV (46% of the mean size) in rev-vdW-DF2, 0.50 (55%) in r²SCAN+rVV10, 0.35 (39%) in optB88-vdW and 0.16 (18%) in RPBE. On average rev-vdW-DF2 put the 7 from the gas 0.56 eV (77%) too low, the 5 splittings on the surface 0.29 eV (31%) too low and the 3 recombinations 0.28 eV (22%) too high. In rev-vdW-DF2, 29 differences between them of over 0.2 eV (0.87 on average) were 58% off, and 86% had the right sign. So rev-vdW-DF2 missed our pass mark (0.2 eV and 25%, with differences under 50% off and 85% right in sign). RPBE met it. Trends between faces are barely tested. No measured case had a halogen, a precursor or a large ligand, or was on Mo or a silicide.", "A random 162 steps were searched again on PET-MAD alone, about three times as hard and from another seed. In rev-vdW-DF2 its top was over 0.1 eV lower (about 14% of a typical barrier) in 24, and that much higher in 11. Only 10 of the lower ones were converged saddles that lead to the products, and those were at most 0.5 eV lower.", "As a test of the program alone, VASP made r²SCAN+rVV10 single points on the same structures for 1099 steps of smaller fragments without spin. Its barriers differed from our DFT code's by a mean 0.004 eV (0.6% of their mean size), and by at most 0.03."], "outcome": "The top is a saddle that was converged on DFT's forces, with a negative curvature along its mode. DFT relaxations from its two sides gave the structures before and after it. Those could stop at 0.05 eV/Å, so either may be a shelf and no true minimum.", "top_above_the_reactants_eV": {"rev-vdW-DF2": 1.85, "r²SCAN+rVV10": 1.84, "optB88-vdW": 1.88, "RPBE": 2.09, "range": "0.25 eV, 13% of their mean size (0.04 eV without RPBE)"}, "reaction_energy_eV": {"rev-vdW-DF2": 1.02, "r²SCAN+rVV10": 0.88, "optB88-vdW": 1.05, "RPBE": 1.32, "range": "0.44 eV, 41% of their mean size (0.17 eV without RPBE)", "signs": "agree"}, "rates": {"about": "By transition-state theory, at kT/h over the highest in free energy of the top and the two sides, with no tunnelling, diffusion or count of equivalent paths. Where two fragments meet, a constant is per site, and is to be multiplied by both coverages. The adsorbate's atoms vibrate harmonically on a rigid slab, with imaginary modes and those under 50 cm⁻¹ raised to that, which understates the entropy of what is loosely bound.", "°C": [200, 300, 400], "forward": {"rev-vdW-DF2_zero_point_change_to_the_top_eV": -0.03, "rev-vdW-DF2_prefactor_over_the_top_at_300_°C_per_s": "5.3e+11", "log10_rate_constant_per_s": {"rev-vdW-DF2": [-7.7, -4.3, -2.0], "r²SCAN+rVV10": [-7.6, -4.3, -1.9], "optB88-vdW": [-8.1, -4.6, -2.2], "RPBE": [-10.2, -6.4, -3.7], "range": [2.6, 2.1, 1.8], "range_without_RPBE": [0.5, 0.3, 0.3]}}, "backward": {"rev-vdW-DF2_zero_point_change_to_the_top_eV": -0.02, "rev-vdW-DF2_prefactor_over_the_top_at_300_°C_per_s": "6.2e+12", "log10_rate_constant_per_s": {"rev-vdW-DF2": [4.0, 5.6, 6.7], "r²SCAN+rVV10": [2.7, 4.5, 5.7], "optB88-vdW": [4.1, 5.6, 6.7], "RPBE": [4.7, 6.2, 7.2], "range": [2.0, 1.7, 1.5], "range_without_RPBE": [1.4, 1.1, 1.0]}}}, "in_rev-vdW-DF2": {"apart": {"BOH*": "B to 3 Ru", "B*": "B to 3 Ru", "OH*": "O to 3 Ru"}, "along_the_path": {"before": {"eV_against_the_top_on_the_structures_mesh": -1.89, "parting_B1–O2_Å": 1.35, "bonded": "B to 3 Ru"}, "top": {"eV_against_the_top_on_the_structures_mesh": 0.0, "parting_B1–O2_Å": 2.03, "bonded": "B to 3 Ru; O to 2 Ru"}, "after": {"eV_against_the_top_on_the_structures_mesh": -0.66, "parting_B1–O2_Å": 3.0, "bonded": "B to 3 Ru; O to 3 Ru"}}, "at_the_top": {"bonds_to_the_slab_Å": {"B1–Ru(s)": [2.01, 2.03, 2.07], "O2–Ru(s)": [2.19, 2.29]}, "own_bonds_Å": {"O2–H3": 0.98}, "bader_charge_e": -0.31, "bader_charges_e": {"B1": 0.18, "O2": -1.04, "H3": 0.54}, "work_function_eV": {"clean": 5.3, "with_it": 5.12}, "d_band_centre_of_the_bonded_atoms_when_clean_eV": -1.46, "largest_move_of_a_slab_atom_Å": 0.14, "wavenumbers_cm-1": "309i 158 333 375 432 527 567 678 3504", "structure_Å": "B1 0.00 0.00 1.21; O2 0.72 -1.79 1.84; H3 1.45 -2.02 2.46; Ru(s) -1.41 -0.80 0.02; Ru(s) 1.50 -0.81 0.05; Ru(s) 0.08 1.68 0.08; Ru(s) 0.11 -3.08 0.06"}}, "run_times": ["a search for a fragment's poses with the learned potential PET-MAD (67 atoms): 108 s on 16 vCPUs (AMD EPYC).", "a search for a step's saddles with the learned potential PET-MAD (67 atoms): 687 s on 16 vCPUs (AMD EPYC).", "rev-vdW-DF2 search for a saddle and its ends in our DFT code, with the learned potential PET-MAD choosing the steps, 2 runs (67 atoms): 381 to 446 s each on 16 vCPUs (AMD EPYC).", "rev-vdW-DF2 relaxation of a slab in our DFT code (64 atoms): 29 s on 16 vCPUs (AMD EPYC).", "rev-vdW-DF2 single point on a slab in our DFT code, with a search for lower electronic states, 3 runs (64 to 67 atoms): 16 to 310 s each on 16 vCPUs (AMD EPYC).", "r²SCAN+rVV10 single point on a slab in our DFT code, with a search for lower electronic states, 2 runs (64 to 67 atoms): 130 to 255 s each on 16 vCPUs (AMD EPYC, Intel Xeon).", "optB88-vdW single point on a slab in our DFT code, with a search for lower electronic states, 2 runs (64 to 67 atoms): 32 to 61 s each on 16 vCPUs (AMD EPYC, Intel Xeon).", "RPBE single point on a slab in our DFT code, with a search for lower electronic states, 2 runs (64 to 67 atoms): 24 to 50 s each on 16 vCPUs (AMD EPYC, Intel Xeon).", "searches for saddles and their ends with a learned potential, and not DFT (67 atoms): 13 s on one shared H100.", "rev-vdW-DF2 force constants of an adsorbate by finite differences in our DFT code (67 atoms): 174 s on 16 vCPUs (AMD EPYC)."]}